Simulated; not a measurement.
{"formula": "Yb2Ge", "space_group": "Pnma", "property": "surface energy and work function", "of": {"face": "(2 1 0)", "termination": "Ge, with Yb at 0.12 Å beneath it as cut"}, "method": {"name": "r²SCAN on a slab", "program": "dft", "known_error": "In our r²SCAN tests, work functions were 0.2 eV too low on average and up to 0.7 (37 faces of 16 crystals), and five elements' mean surface energies within 21% of measurement; compounds' are untested."}, "notes": ["The surface stress is rough: in our test on one face of a metal, it went from 0.8 to 1.9 N/m with the mesh and the thickness.", "The cut breaks 16.8 Yb–Yb (3.46 to 3.86 Å) and 15.0 Yb–Ge (2.95 to 3.44 Å) bonds per nm², for the two new faces together.", "The slab is bare and stoichiometric. A learned potential (PET-OMat) chose its cut and starting positions, from which r²SCAN relaxed it. A reconstruction may have been missed, and no other thickness was tried.", "The values leave out spin–orbit coupling.", "The remaining notes are on the crystal's structure and ground state.", "r²SCAN binds trivalent Yb too weakly, by about 0.6 eV for each Yb atom beyond its usual error, and divalent YbCl₂ by 0.4, in our tests against measurement. It also puts Yb's filled 4f levels too high, which narrows the gap of a compound of divalent Yb or closes it."], "caution": "The crystal's structure or ground state is in some doubt; see the notes after the results.", "values": {"surface_energy_J_per_m2": 0.91, "work_function_eV": 3.39, "tensile_surface_stress_averaged_over_directions_N_per_m": 0.6, "outer_atoms_move_out_from_slab_middle_A": {"Ge": -0.17}}, "structure": {"cell": {"a": 7.314, "b": 4.703, "c": 8.976}, "sites": [["Yb", "4c", 0.0246, 0.25, 0.1816], ["Yb", "4c", 0.1543, 0.25, 0.5725], ["Ge", "4c", 0.2463, 0.25, 0.8907]], "relaxed_in": "r²SCAN", "starting_structure": "a measured one from the Crystallography Open Database", "slab": {"atoms": 48, "thickness_A": 11.5, "surface_cell": {"a": 8.98, "b": 11.91, "gamma": 90.0}}}, "ground_state": {"method": "r²SCAN", "program": "dft", "energy_above_hull_meV_per_atom": 0, "magnetic_order": "none"}, "notes_on_the_results": {"notes": ["The remaining notes are on the crystal's structure and ground state.", "Its volume ends 6% smaller than in the measured structure from which it began, which is beyond the usual error.", "Learned potentials relaxed some other structures of this formula and put them higher, and DFT didn't calculate them, so one may still be lower.", "Spin–orbit coupling takes the ground state's density of states at the Fermi level from 0.42 to 3.97 per eV per atom. So large a change may come from a sharp peak, and is then unreliable."]}, "run_times": {"this_property": ["The learned potential PET-OMat, first guess at the structure, which DFT may not use (12 atoms): 14 s on 4 vCPUs (AMD EPYC).", "The learned potential PET-OMat, screening and relaxations of candidate slabs, 3 runs (at most 112 atoms): from 35 s (1 face) to 2.7 min (13 faces) on 16 vCPUs (Intel Xeon), summing to 4.0 min.", "r²SCAN relaxation in a fixed cell, 4 runs (cell with vacuum): from 45 s (24 atoms, 40 k-points, 5 steps) to 3.1 min (24 atoms, 40 k-points, 6 steps) on 16 vCPUs, summing to 7.3 min.", "r²SCAN single point, 7 runs: from 43 s (12 atoms, 756 k-points) to 2.2 min (48 atoms, 35 k-points, cell with vacuum) on 16 vCPUs (Intel Xeon), summing to 9.6 min.", "Together these used 5.6 vCPU-hours.", "These runs were for 4 cuts of its faces together."]}}